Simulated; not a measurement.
{"formula": "Ce2RuRh3P4", "space_group": "P-4m2", "property": "Bader charges", "method": {"name": "r²SCAN, with Bader's analysis of the density", "program": "our DFT code", "known_error": "In our tests on over 100 crystals, our DFT code's and VASP's mean charges of an element differed by 0.01 e in the median, and by about 0.3 e at most, in perchlorates, where our DFT code's match a calculation with all the electrons."}, "notes": ["Sites are numbered by element in the order of the structure's list, and are given only where an element's atoms differ by 0.05 e or more.", "A Bader charge is not an oxidation state: in a salt it's usually smaller, and in an alloy it also counts how the atoms share the space.", "Our own script averages the atoms' charges, and gives any maximum of the density on a bond between two like atoms of a non-metal or metalloid to those atoms.", "Electrons between the atoms, as in an electride, count as an atom's unless the density has a maximum there.", "The remaining notes are on the crystal's structure and ground state.", "r²SCAN leaves the 4f electron of trivalent Ce at the Fermi level, which can make an insulator a metal. A partly filled 4f shell has several states in r²SCAN, and a calculation can end in one that is up to 0.1 eV per atom above the lowest.", "r²SCAN can give a metal moments that are too large, or that the real one lacks, and can choose the wrong order."], "structure": {"cell": {"a": 4.165, "c": 9.444}, "sites": [["Ce", "2g", 0, 0.5, 0.2593], ["Ru", "1a", 0, 0, 0], ["Rh", "1b", 0.5, 0.5, 0], ["Rh", "2g", 0, 0.5, 0.6119], ["P", "1c", 0.5, 0.5, 0.5], ["P", "1d", 0, 0, 0.5], ["P", "2g", 0, 0.5, 0.8665]], "relaxed_in": "r²SCAN", "starting_structure": "a calculated one from the Alexandria database"}, "values": {"mean_charges_e": {"Ce": 1.58, "Ru": -0.18, "Rh": -0.43, "P": -0.42}, "charges_of_unlike_sites_e": {"Rh1": -0.35, "Rh2": -0.47, "P1": -0.32, "P2": -0.32, "P3": -0.53}, "mean_basin_volumes_Å3": {"Ce": 18.6, "Ru": 16.8, "Rh": 16.4, "P": 15.2}}, "ground_state": {"method": "r²SCAN", "program": "our DFT code", "energy_above_hull_meV_per_atom": 0, "magnetic_order": "antiferromagnetic"}, "run_times": {"this_property": ["Our DFT code, r²SCAN single point with Bader charges (20 atoms, 288 k-points, spin-polarised): 2.2 min on 16 vCPUs (Intel Xeon)."]}}